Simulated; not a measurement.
{"material": "Ga(010) on Al-ended V₂AlC(0001) (211 MAX structure)", "family": "metal films on conducting carbides and nitrides", "design": {"metal": "Ga(010)", "substrate": "V2AlC(0001):Al"}, "interface": "Ga(010) on Al-ended V₂AlC(0001) (211 MAX structure)", "metal_structure": "α-gallium", "model": "A clean film on a clean face, at 0 K. It is strained to a common cell with at least six of its atoms to a layer, and never to a smaller one or a multiple of that, even where the two lattices match, so it usually meets the face at many different sites. The work of adhesion is the work to part them, or twice the metal's surface energy if that is less. The contact angle follows from it by the Young–Dupré equation.", "method": "r²SCAN+rVV10 with PAW at 450 eV, in the DFT code. The learned potential PET-MAD searched for the face's reconstruction and the film's placing, and DFT relaxed the lowest that it found, with the ceramic's lower half held and the film's outer layers rigid. There is no dipole correction. Each material's crystal and surface energy, and an insulator's band edges, were calculated once beforehand, and aren't among this design's timed runs.", "check_against_measurements": {"summary": "The work of adhesion was compared with published wetting, mostly read at second hand (Samsonov 1980, Xiao 1996, Nicholas 1998, Frage 2002, and others). Nearly all is of liquid drops, whose works were divided by 0.78, the median ratio of the liquids' measured tensions to the calculated surface energies. Only six pairs on these crystals were scored, too few for a verdict. Changes between Ag, Cu, Co and Ni on TiN were 0.89 J/m² off, against 1.68 for predicting none. The one change of substrate was 2.7 J/m² off, against a single doubtful angle for Co on ZrN, so the least change is supported only for a change of metal. On TiN and TiC, Ag, Cu, Co and Sn came out 0.5 to 1.2 J/m² too high. Pairs that reacted in the laboratory or were disputed were left out, though some are allowed here, such as Co on TiC. The angle was not scored, and the height is unchecked. Those six are all on the rock salt structure. Two that were found later, Cu on Mo₂C and Ag on Ti₂SnC, were missed by 0.1 and 0.2 J/m². The second was calculated to wet fully, so its value is just twice silver's surface energy. The other structures are unchecked, as are films of Sb, Bi and compounds.", "properties": {"work of adhesion": {"bar": "missed, with an error in a change of 1.30 J/m² where at most 0.45 was allowed, on 4 independent changes where 8 were needed", "least_change_taken_as_resolved": "1.5 J/m²"}}}, "known_limit": "The work to part is the strained film's, while the metal's surface energy is the unstrained one. The contact angle, the cap on the work of adhesion and any interface energy therefore mix the two, and may be biased where the strain changes the film's area by over 5%, as it does in this cell. The size of that bias wasn't calculated.", "warnings": ["This face's ending names its highest atoms, or an ionic crystal's highest cation, which needn't make up its whole outer plane."], "caution": "Some of these results are doubtful; see the notes after them.", "work_of_adhesion_J_per_m2": 2.03, "work_to_part_J_per_m2": 2.03, "work_to_part_before_sides_relax_J_per_m2": 2.18, "work_to_part_by_PET_MAD_J_per_m2": 1.68, "given_back_as_sides_relax_J_per_m2": {"film": 0.13, "ceramic": 0.02}, "contact_angle_degrees": 57, "metal_surface_energy_J_per_m2": 1.32, "ceramic_surface_energy_mean_of_both_faces_J_per_m2": 2.72, "first_layer_above_highest_ceramic_atom_angstrom": 2.3, "first_layer_to_nearest_ceramic_atom": {"Ga–Al": {"least_angstrom": 2.55, "mean_angstrom": 2.63, "film_atoms": 10, "film_atoms_near_the_least": 10, "near_means_within_angstrom": 0.35}, "Ga–V": {"least_angstrom": 4.39, "mean_angstrom": 4.61, "film_atoms": 10, "film_atoms_near_the_least": 9, "near_means_within_angstrom": 0.35}, "Ga–C": {"least_angstrom": 5.5, "mean_angstrom": 5.68, "film_atoms": 10, "film_atoms_near_the_least": 8, "near_means_within_angstrom": 0.35}}, "in_the_top_angstrom_of_a_cell_of_the_bare_face": "1 Al", "area_angstrom2": 107.7, "film_principal_strains": [0.0546, 0.02], "angle_as_laid_between_film_shortest_in_plane_bond_and_face_shortest_repeat_degrees": 7.1, "k_mesh": [3, 3, 1], "crystals": ["V₂AlC is indexed in P63/mmc, with a = 2.880 Å, c = 13.098 Å, as DFT relaxed it. It started from the Materials Project's entry mp-1025497, which PET-MAD relaxed first.", "Ga is indexed in Cmce, with a = 4.461 Å, b = 7.564 Å, c = 4.491 Å, as DFT relaxed it."], "structure_relaxed_by_PET_MAD": {"cell_angstrom": [[-7.2, 7.482, 0.0], [-7.2, -7.482, 0.0], [0.0, 0.0, 33.248]], "elements": ["Al", "Al", "Al", "Al", "Al", "Al", "Al", "Al", "Al", "Al", "Al", "Al", "Al", "Al", "Al", "V", "V", "V", "V", "V", "V", "V", "V", "V", "V", "V", "V", "V", "V", "V", "C", "C", "C", "C", "C", "C", "C", "C", "C", "C", "C", "C", "C", "C", "C", "V", "V", "V", "V", "V", "V", "V", "V", "V", "V", "V", "V", "V", "V", "V", "Al", "Al", "Al", "Al", "Al", "Al", "Al", "Al", "Al", "Al", "Al", "Al", "Al", "Al", "Al", "V", "V", "V", "V", "V", "V", "V", "V", "V", "V", "V", "V", "V", "V", "V", "C", "C", "C", "C", "C", "C", "C", "C", "C", "C", "C", "C", "C", "C", "C", "V", "V", "V", "V", "V", "V", "V", "V", "V", "V", "V", "V", "V", "V", "V", "Ga", "Ga", "Ga", "Ga", "Ga", "Ga", "Ga", "Ga", "Ga", "Ga", "Ga", "Ga", "Ga", "Ga", "Ga", "Ga", "Ga", "Ga", "Ga", "Ga", "Ga", "Ga", "Ga", "Ga", "Ga", "Ga", "Ga", "Ga", "Ga", "Ga", "Ga", "Ga", "Ga", "Ga", "Ga", "Ga", "Ga", "Ga", "Ga", "Ga", "Ga", "Ga", "Ga", "Ga", "Ga", "Ga", "Ga", "Ga", "Ga", "Ga", "Ga", "Ga", "Ga", "Ga", "Ga", "Ga", "Ga", "Ga", "Ga", "Ga"], "positions_angstrom": [[-11.566, -1.632, 16.426], [-10.113, 0.818, 16.394], [-8.626, 3.351, 16.469], [-10.1, -4.161, 16.375], [-8.674, -1.709, 16.404], [-7.184, 0.835, 16.422], [-5.691, 3.289, 16.443], [-1.416, 0.831, 16.4], [-7.242, -4.149, 16.363], [-5.777, -1.676, 16.408], [-4.258, 0.793, 16.44], [-12.986, 0.878, 16.391], [-4.34, -4.15, 16.402], [-2.851, -1.652, 16.43], [-7.179, 5.812, 16.433], [-10.083, -0.84, 14.289], [-8.651, 1.662, 14.301], [-7.189, 4.152, 14.333], [-8.645, -3.335, 14.248], [-7.216, -0.837, 14.3], [-5.742, 1.65, 14.323], [-4.319, 4.164, 14.293], [-7.198, -5.805, 14.252], [-5.776, -3.331, 14.293], [-4.314, -0.836, 14.292], [-2.87, 1.665, 14.308], [-11.527, 1.659, 14.279], [-10.075, 4.159, 14.308], [-1.433, -0.833, 14.317], [-12.957, -0.817, 14.292], [-11.518, -0.002, 13.147], [-10.082, 2.496, 13.161], [-8.635, 4.985, 13.178], [-10.086, -2.495, 13.138], [-8.646, 0.002, 13.159], [-7.196, 2.489, 13.184], [-5.766, 4.99, 13.166], [-8.646, -4.992, 13.129], [-7.202, -2.491, 13.142], [-5.764, -0.003, 13.172], [-4.32, 2.492, 13.166], [-5.759, -4.983, 13.136], [-4.321, -2.498, 13.166], [-2.878, -0.003, 13.164], [-0.001, -0.002, 13.149], [-11.527, -1.667, 12.023], [-10.078, 0.833, 12.025], [-8.634, 3.324, 12.043], [-10.092, -4.166, 12.018], [-8.642, -1.656, 12.018], [-7.197, 0.833, 12.04], [-5.768, 3.318, 12.042], [-1.447, 0.819, 12.023], [-7.198, -4.154, 12.008], [-5.758, -1.661, 12.031], [-4.323, 0.827, 12.036], [-12.959, 0.826, 12.016], [-4.314, -4.152, 12.027], [-2.876, -1.67, 12.037], [-7.204, 5.81, 12.037], [-10.08, -0.831, 9.853], [-8.64, 1.663, 9.853], [-7.2, 4.157, 9.853], [-8.64, -3.325, 9.853], [-7.2, -0.831, 9.853], [-5.76, 1.663, 9.853], [-4.32, 4.157, 9.853], [-7.2, -5.82, 9.853], [-5.76, -3.325, 9.853], [-4.32, -0.831, 9.853], [-2.88, 1.663, 9.853], [-11.52, 1.663, 9.853], [-10.08, 4.157, 9.853], [-1.44, -0.831, 9.853], [-12.96, -0.831, 9.853], [-11.522, -1.661, 7.694], [-10.082, 0.833, 7.694], [-8.642, 3.327, 7.694], [-10.082, -4.155, 7.694], [-8.642, -1.661, 7.694], [-7.202, 0.833, 7.694], [-5.762, 3.327, 7.694], [-1.442, 0.833, 7.694], [-7.202, -4.155, 7.694], [-5.762, -1.661, 7.694], [-4.322, 0.833, 7.694], [-12.962, 0.833, 7.694], [-4.322, -4.155, 7.694], [-2.882, -1.661, 7.694], [-7.202, 5.821, 7.694], [-11.522, 0.002, 6.545], [-10.082, 2.496, 6.545], [-8.642, 4.99, 6.545], [-10.082, -2.492, 6.545], [-8.642, 0.002, 6.545], [-7.202, 2.496, 6.545], [-5.762, 4.99, 6.545], [-8.642, -4.986, 6.545], [-7.202, -2.492, 6.545], [-5.762, 0.002, 6.545], [-4.322, 2.496, 6.545], [-5.762, -4.986, 6.545], [-4.322, -2.492, 6.545], [-2.882, 0.002, 6.545], [-0.002, 0.002, 6.545], [-10.082, -0.829, 5.5], [-8.642, 1.665, 5.5], [-7.202, 4.159, 5.5], [-8.642, -3.323, 5.5], [-7.202, -0.829, 5.5], [-5.762, 1.665, 5.5], [-4.322, 4.159, 5.5], [-7.202, -5.817, 5.5], [-5.762, -3.323, 5.5], [-4.322, -0.829, 5.5], [-2.882, 1.665, 5.5], [-11.522, 1.665, 5.5], [-10.082, 4.159, 5.5], [-1.442, -0.829, 5.5], [-12.962, -0.829, 5.5], [-8.793, 4.9, 18.712], [-6.124, -0.952, 18.824], [-7.404, -5.777, 18.631], [-10.405, 0.312, 18.874], [-11.484, -4.228, 18.726], [-3.457, -0.319, 18.748], [-7.882, 1.366, 18.803], [-8.793, -3.326, 18.634], [-11.992, 2.524, 18.775], [-13.159, -1.98, 18.74], [-9.672, 2.776, 20.196], [-6.598, -3.444, 20.153], [-8.19, -7.941, 20.107], [-10.871, -2.015, 20.139], [-5.352, 1.203, 20.17], [-4.09, -2.513, 20.123], [-8.381, -1.048, 20.14], [-9.732, -5.667, 20.173], [-12.773, 0.285, 20.198], [-6.867, 3.446, 20.135], [-3.812, -1.844, 22.541], [-8.132, -0.347, 22.541], [-9.572, -4.836, 22.541], [-12.452, 1.149, 22.541], [-6.692, 4.142, 22.541], [-8.377, 6.372, 22.541], [-5.497, 0.386, 22.541], [-6.937, -4.103, 22.541], [-9.817, 1.882, 22.541], [-11.257, -2.607, 22.541], [-4.532, -4.088, 23.966], [-8.852, -2.592, 23.966], [-3.092, 0.401, 23.966], [-13.172, -1.095, 23.966], [-7.412, 1.898, 23.966], [-9.097, 4.127, 23.966], [-6.217, -1.859, 23.966], [-7.657, -6.348, 23.966], [-10.537, -0.362, 23.966], [-4.777, 2.631, 23.966], [-8.852, 4.891, 26.323], [-5.972, -1.095, 26.323], [-7.412, -5.585, 26.323], [-10.292, 0.401, 26.323], [-11.732, -4.088, 26.323], [-3.337, -0.362, 26.323], [-7.657, 1.134, 26.323], [-9.097, -3.355, 26.323], [-11.977, 2.631, 26.323], [-13.417, -1.859, 26.323], [-9.572, 2.646, 27.748], [-6.692, -3.34, 27.748], [-8.132, -7.83, 27.748], [-11.012, -1.844, 27.748], [-5.252, 1.149, 27.748], [-4.057, -2.607, 27.748], [-8.377, -1.11, 27.748], [-9.817, -5.6, 27.748], [-12.697, 0.386, 27.748], [-6.937, 3.379, 27.748]]}, "structure_relaxed_by_DFT": {"cell_angstrom": [[-7.2, 7.482, 0.0], [-7.2, -7.482, 0.0], [0.0, 0.0, 33.248]], "elements": ["Al", "Al", "Al", "Al", "Al", "Al", "Al", "Al", "Al", "Al", "Al", "Al", "Al", "Al", "Al", "V", "V", "V", "V", "V", "V", "V", "V", "V", "V", "V", "V", "V", "V", "V", "C", "C", "C", "C", "C", "C", "C", "C", "C", "C", "C", "C", "C", "C", "C", "V", "V", "V", "V", "V", "V", "V", "V", "V", "V", "V", "V", "V", "V", "V", "Al", "Al", "Al", "Al", "Al", "Al", "Al", "Al", "Al", "Al", "Al", "Al", "Al", "Al", "Al", "V", "V", "V", "V", "V", "V", "V", "V", "V", "V", "V", "V", "V", "V", "V", "C", "C", "C", "C", "C", "C", "C", "C", "C", "C", "C", "C", "C", "C", "C", "V", "V", "V", "V", "V", "V", "V", "V", "V", "V", "V", "V", "V", "V", "V", "Ga", "Ga", "Ga", "Ga", "Ga", "Ga", "Ga", "Ga", "Ga", "Ga", "Ga", "Ga", "Ga", "Ga", "Ga", "Ga", "Ga", "Ga", "Ga", "Ga", "Ga", "Ga", "Ga", "Ga", "Ga", "Ga", "Ga", "Ga", "Ga", "Ga", "Ga", "Ga", "Ga", "Ga", "Ga", "Ga", "Ga", "Ga", "Ga", "Ga", "Ga", "Ga", "Ga", "Ga", "Ga", "Ga", "Ga", "Ga", "Ga", "Ga", "Ga", "Ga", "Ga", "Ga", "Ga", "Ga", "Ga", "Ga", "Ga", "Ga"], "positions_angstrom": [[-11.572, -1.635, 16.377], [-10.115, 0.803, 16.349], [-8.652, 3.368, 16.395], [-10.118, -4.15, 16.321], [-8.68, -1.714, 16.355], [-7.213, 0.855, 16.371], [-5.704, 3.322, 16.4], [-1.427, 0.84, 16.386], [-7.239, -4.153, 16.316], [-5.794, -1.656, 16.353], [-4.27, 0.789, 16.414], [-12.979, 0.903, 16.339], [-4.349, -4.155, 16.346], [-2.855, -1.664, 16.362], [-7.172, 5.8, 16.382], [-10.092, -0.836, 14.237], [-8.658, 1.668, 14.26], [-7.196, 4.156, 14.276], [-8.65, -3.328, 14.204], [-7.222, -0.831, 14.257], [-5.756, 1.657, 14.281], [-4.327, 4.169, 14.241], [-7.203, -5.81, 14.208], [-5.774, -3.324, 14.242], [-4.329, -0.835, 14.252], [-2.877, 1.659, 14.262], [-11.529, 1.668, 14.229], [-10.091, 4.157, 14.254], [-1.436, -0.826, 14.272], [-12.963, -0.815, 14.243], [-11.525, 0.004, 13.114], [-10.085, 2.502, 13.124], [-8.641, 4.989, 13.144], [-10.09, -2.492, 13.107], [-8.651, 0.007, 13.129], [-7.201, 2.493, 13.151], [-5.769, 4.994, 13.13], [-8.652, -4.992, 13.104], [-7.207, -2.486, 13.114], [-5.769, 0.002, 13.142], [-4.326, 2.493, 13.138], [-5.764, -4.98, 13.104], [-4.328, -2.492, 13.129], [-2.882, -0.001, 13.137], [-0.007, 0.0, 13.119], [-11.529, -1.661, 11.991], [-10.082, 0.838, 11.995], [-8.638, 3.328, 12.009], [-10.093, -4.162, 11.991], [-8.647, -1.652, 11.989], [-7.202, 0.836, 12.011], [-5.769, 3.324, 12.008], [-1.45, 0.826, 11.994], [-7.205, -4.151, 11.981], [-5.765, -1.655, 12.0], [-4.327, 0.833, 12.008], [-12.964, 0.831, 11.985], [-4.322, -4.148, 11.994], [-2.881, -1.661, 12.007], [-7.208, 5.819, 12.004], [-10.08, -0.831, 9.853], [-8.64, 1.663, 9.853], [-7.2, 4.157, 9.853], [-8.64, -3.325, 9.853], [-7.2, -0.831, 9.853], [-5.76, 1.663, 9.853], [-4.32, 4.157, 9.853], [-7.2, -5.82, 9.853], [-5.76, -3.325, 9.853], [-4.32, -0.831, 9.853], [-2.88, 1.663, 9.853], [-11.52, 1.663, 9.853], [-10.08, 4.157, 9.853], [-1.44, -0.831, 9.853], [-12.96, -0.831, 9.853], [-11.522, -1.661, 7.694], [-10.082, 0.833, 7.694], [-8.642, 3.327, 7.694], [-10.082, -4.155, 7.694], [-8.642, -1.661, 7.694], [-7.202, 0.833, 7.694], [-5.762, 3.327, 7.694], [-1.442, 0.833, 7.694], [-7.202, -4.155, 7.694], [-5.762, -1.661, 7.694], [-4.322, 0.833, 7.694], [-12.962, 0.833, 7.694], [-4.322, -4.155, 7.694], [-2.882, -1.661, 7.694], [-7.202, 5.821, 7.694], [-11.522, 0.002, 6.545], [-10.082, 2.496, 6.545], [-8.642, 4.99, 6.545], [-10.082, -2.492, 6.545], [-8.642, 0.002, 6.545], [-7.202, 2.496, 6.545], [-5.762, 4.99, 6.545], [-8.642, -4.986, 6.545], [-7.202, -2.492, 6.545], [-5.762, 0.002, 6.545], [-4.322, 2.496, 6.545], [-5.762, -4.986, 6.545], [-4.322, -2.492, 6.545], [-2.882, 0.002, 6.545], [-0.002, 0.002, 6.545], [-10.082, -0.829, 5.5], [-8.642, 1.665, 5.5], [-7.202, 4.159, 5.5], [-8.642, -3.323, 5.5], [-7.202, -0.829, 5.5], [-5.762, 1.665, 5.5], [-4.322, 4.159, 5.5], [-7.202, -5.817, 5.5], [-5.762, -3.323, 5.5], [-4.322, -0.829, 5.5], [-2.882, 1.665, 5.5], [-11.522, 1.665, 5.5], [-10.082, 4.159, 5.5], [-1.442, -0.829, 5.5], [-12.962, -0.829, 5.5], [-8.675, 4.897, 18.642], [-5.944, -0.983, 18.804], [-7.407, -5.676, 18.597], [-10.357, 0.413, 18.864], [-11.49, -4.229, 18.686], [-3.252, -0.375, 18.685], [-7.737, 1.162, 18.85], [-8.912, -3.331, 18.586], [-12.037, 2.598, 18.756], [-13.171, -2.087, 18.692], [-9.587, 2.788, 20.134], [-6.641, -3.306, 20.135], [-8.065, -7.895, 20.074], [-10.909, -1.91, 20.094], [-5.165, 1.182, 20.12], [-4.048, -2.566, 20.064], [-8.334, -1.147, 20.097], [-9.694, -5.721, 20.16], [-12.727, 0.28, 20.122], [-6.878, 3.318, 20.118], [-3.808, -1.849, 22.489], [-8.128, -0.353, 22.489], [-9.568, -4.842, 22.489], [-12.448, 1.144, 22.489], [-6.688, 4.137, 22.489], [-8.373, 6.366, 22.489], [-5.493, 0.38, 22.489], [-6.933, -4.109, 22.489], [-9.813, 1.877, 22.489], [-11.253, -2.612, 22.489], [-4.528, -4.094, 23.914], [-8.848, -2.597, 23.914], [-3.088, 0.396, 23.914], [-13.168, -1.101, 23.914], [-7.408, 1.892, 23.914], [-9.093, 4.122, 23.914], [-6.213, -1.864, 23.914], [-7.653, -6.354, 23.914], [-10.533, -0.368, 23.914], [-4.773, 2.625, 23.914], [-8.848, 4.885, 26.271], [-5.968, -1.101, 26.271], [-7.408, -5.59, 26.271], [-10.288, 0.396, 26.271], [-11.728, -4.094, 26.271], [-3.333, -0.368, 26.271], [-7.653, 1.129, 26.271], [-9.093, -3.361, 26.271], [-11.973, 2.625, 26.271], [-13.413, -1.864, 26.271], [-9.568, 2.64, 27.696], [-6.688, -3.346, 27.696], [-8.128, -7.835, 27.696], [-11.008, -1.849, 27.696], [-5.248, 1.144, 27.696], [-4.053, -2.612, 27.696], [-8.373, -1.116, 27.696], [-9.813, -5.606, 27.696], [-12.693, 0.38, 27.696], [-6.933, 3.373, 27.696]]}, "notes_on_the_results": {"warnings": ["Ga(010) is a costly face of α-Ga (1.32 J/m², against 0.75 for (100) by the same method), so it overstates how strongly gallium can hold."]}, "run_times": ["search of a film's placings with PET-MAD (180 atoms): 45 s on 16 vCPUs (Intel Xeon).", "r²SCAN+rVV10 relaxation of a slab, 5 runs (60 to 180 atoms): 41 to 619 s each on 16 vCPUs (AMD EPYC, Intel Xeon)."]}